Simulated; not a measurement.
{"series": "Loss of Me from MMe2(OH) as a radical, in the gas", "what_changes": "the central atom, M", "about": "These values are gathered from the members' own records, and the series may have further members that aren't given here. A pair of members is compared in the methods that have both. The methods disagree on it if two put it in opposite orders, each by more than any stated margin, and it's otherwise too close to tell if one is within that margin. Signs are counted likewise. A percentage is null where the mean size is within the margin. Agreement between methods doesn't show that they're right.", "quantities": [{"quantity": "the reaction's enthalpy at 298 K, in kJ/mol", "methods_and_checks": ["Single points, in Gaussian bases, on PBE0-D3(BJ) structures, with shared vibrational and spin–orbit terms. CCSD(T) is in a triple-zeta basis, with MP2's correction to quadruple zeta. A member may never have been made. The check that follows covers only the members that are marked as within it. On 36 measured main-group bond enthalpies (nearly all to H, halogens or alkyls, and none of them to Ga or In), ωB97M-V is off by a mean of 10 kJ/mol (3.1%), and passes the marks that were set beforehand."], "members": [{"member": "BMe2(OH)", "ωB97M-V": 438.6, "PBE0-D3(BJ)": 420.4, "r²SCAN-D4": 399.9, "ωB97M(2)": 436.6, "CCSD(T)": 428.1}, {"member": "AlMe2(OH)", "ωB97M-V": 354.5, "PBE0-D3(BJ)": 330.7, "r²SCAN-D4": 317.7, "ωB97M(2)": 349.4, "CCSD(T)": 343.5}, {"member": "GaMe2(OH)", "ωB97M-V": 311.4, "PBE0-D3(BJ)": 301.7, "r²SCAN-D4": 285.6, "ωB97M(2)": 315.7, "CCSD(T)": 314.9}, {"member": "InMe2(OH)", "ωB97M-V": 262.4, "PBE0-D3(BJ)": 248.8, "r²SCAN-D4": 230.1, "ωB97M(2)": 262.7, "CCSD(T)": 258.4}], "agreement": {"margin": 4.0, "all methods": {"on_each_member's_sign": {"agree": 4, "disagree": 0}, "on_each_pair's_order": {"agree": 6, "disagree": 0}}, "PBE0-D3(BJ) against ωB97M-V": {"on_each_member's_sign": {"agree": 4, "disagree": 0}, "on_each_pair's_order": {"agree": 6, "disagree": 0}, "mean_difference": -16.3, "mean_absolute_difference_as_percent_of_the_mean_size": 4.8, "mean_absolute_difference_in_changes_between_members_as_percent_of_their_mean_size": 8.2}, "r²SCAN-D4 against ωB97M-V": {"on_each_member's_sign": {"agree": 4, "disagree": 0}, "on_each_pair's_order": {"agree": 6, "disagree": 0}, "mean_difference": -33.4, "mean_absolute_difference_as_percent_of_the_mean_size": 9.8, "mean_absolute_difference_in_changes_between_members_as_percent_of_their_mean_size": 7.6}, "ωB97M(2) against ωB97M-V": {"on_each_member's_sign": {"agree": 4, "disagree": 0}, "on_each_pair's_order": {"agree": 6, "disagree": 0}, "mean_difference": -0.625, "mean_absolute_difference_as_percent_of_the_mean_size": 0.9, "mean_absolute_difference_in_changes_between_members_as_percent_of_their_mean_size": 5.3}, "CCSD(T) against ωB97M-V": {"on_each_member's_sign": {"agree": 4, "disagree": 0}, "on_each_pair's_order": {"agree": 6, "disagree": 0}, "mean_difference": -5.5, "mean_absolute_difference_as_percent_of_the_mean_size": 2.1, "mean_absolute_difference_in_changes_between_members_as_percent_of_their_mean_size": 8.7}}}, {"quantity": "the length of the bond that breaks, in Å", "methods_and_checks": ["Relaxed in PBE0-D3(BJ), in the DFT code. On 33 measured gas-phase bond lengths, PBE0-D3(BJ) is off by a mean of 0.009 Å (0.5%), and passes the marks that were set beforehand."], "members": [{"member": "BMe2(OH)", "PBE0-D3(BJ)": 1.575}, {"member": "AlMe2(OH)", "PBE0-D3(BJ)": 1.953}, {"member": "GaMe2(OH)", "PBE0-D3(BJ)": 1.954}, {"member": "InMe2(OH)", "PBE0-D3(BJ)": 2.148}]}]}